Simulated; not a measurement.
{"formula": "SrCaMnO4", "space_group": "I4mm", "property": "relaxed structure and formation energy", "method": {"name": "r²SCAN+U (U = 1.7 eV on Mn)", "program": "dft", "known_error": "On oxides and halides with a U in our tests, it missed measured formation enthalpies by 0.03 eV per atom and volumes by 1% on average. Its competing phases and elements may have used one too. Put on one zero, their energies agreed within 0.13 meV per atom in nine of ten, but about one magnetic run in fifty ended in another state."}, "notes": ["A learned potential took the relaxation's first steps, and DFT finished it. No distortion of lower symmetry was looked for, except any that an order of spins or orbitals brings, so the crystal may be unstable against one.", "The hull is built from a list of measured and predicted phases of these elements, in the same method. Most of those were relaxed by a learned potential and then loosely by DFT, which in a few left the potential's cell as it was.", "The energies of the metals with a U, and of O₂, F₂ and Cl₂, each have a shift that is fitted to measured formation enthalpies.", "A label such as O1 counts that element's sites, in the structure's order.", "The formation energy is relative to fcc Sr (ferromagnetic in r²SCAN, unlike the real metal; the moments lower that metal by about 8 meV per Sr atom), fcc Ca, Mn's fitted energy and O₂'s fitted energy.", "Our list of phases has no other structure of this formula, so none was compared.", "The relaxed crystal is itself among the listed phases, one from the Materials Project.", "Its gap is called direct or indirect in the zone of the magnetic cell, which is twice as large as the crystal's primitive cell and folds its bands.", "In our tests on oxides, the gap in r²SCAN with a U missed measured ones by 0.5 eV on average, and was about as often too wide as too narrow.", "r²SCAN+U can choose the wrong magnetic order, or give one to a crystal that really has none."], "structure": {"cell": {"a": 3.742, "c": 12.171}, "sites": [["Sr", "2a", 0, 0, 0], ["Ca", "2a", 0, 0, 0.289], ["Mn", "2a", 0, 0, 0.648], ["O", "2a", 0, 0, 0.4855], ["O", "2a", 0, 0, 0.8037], ["O", "4b", 0, 0.5, 0.151]], "relaxed_in": "r²SCAN+U (U = 1.7 eV on Mn)", "before_relaxation": {"source": "a calculated one from the Materials Project", "space_group": "I4mm", "cell": {"a": 3.802, "c": 12.285}, "sites": [["Sr", "2a", 0, 0, 0], ["Ca", "2a", 0, 0, 0.2889], ["Mn", "2a", 0, 0, 0.6478], ["O", "2a", 0, 0, 0.4845], ["O", "2a", 0, 0, 0.8046], ["O", "4b", 0, 0.5, 0.1512]]}}, "values": {"formation_energy_eV_per_atom": -2.747, "energy_above_hull_meV_per_atom": 18, "band_gap_eV": 1.3, "gap_is_direct": true, "least_direct_gap_eV": 1.3, "density_g_per_cm3": 4.81, "volume_Å3_per_atom": 12.17, "magnetic_order": "antiferromagnetic", "kind_of_order_is_decided_in_this_method": true, "net_moment_μB_per_formula_unit": 0.0, "dimensions_of_bonding": 3, "is_polar": true, "nearest_neighbours_Å": {"Mn–O": 1.87, "Ca–O": 2.39, "Sr–O": 2.39}, "neighbours": {"Sr": "9 O (1 at 2.39, 4 at 2.62 and 4 at 2.65 Å)", "Ca": "9 O (1 at 2.39, 4 at 2.51 and 4 at 2.65 Å)", "Mn": "6 O (4 at 1.87, 1 at 1.89 and 1 at 1.98 Å) [MnO₆ octahedron]", "O1": "1 Mn at 1.98 Å, 1 Ca at 2.39 Å and 4 Sr at 2.65 Å", "O2": "1 Mn at 1.89 Å, 1 Sr at 2.39 Å and 4 Ca at 2.65 Å", "O3": "2 Mn at 1.87 Å (178° apart), 2 Ca at 2.51 Å and 2 Sr at 2.62 Å"}, "shortest_distances_of_other_pairs_Å": {"Ca–Mn": 3.15, "Sr–Mn": 3.2, "Sr–Ca": 3.52, "Sr–Sr": 3.74, "Ca–Ca": 3.74, "Mn–Mn": 3.74}, "lowest_mixture_of_other_formulas": [{"formula": "Sr7Mn4O15", "space_group": "P2_1/c", "share_of_atoms": 0.531, "formation_energy_eV_per_atom": -2.709, "structure_is_from": "the Materials Project"}, {"formula": "Ca2MnO4", "space_group": "I4_1/acd", "share_of_atoms": 0.429, "formation_energy_eV_per_atom": -2.784, "structure_is_from": "the Materials Project"}, {"formula": "CaO", "space_group": "Fm-3m", "share_of_atoms": 0.041, "formation_energy_eV_per_atom": -3.293, "structure_is_from": "the Materials Project"}], "energy_above_that_mixture_meV_per_atom": 18}, "notes_on_the_results": {"notes": ["Through its 9 O, Sr shares faces with 4 Sr, 1 Ca and 4 Mn, edges with 4 Ca, and corners with 4 Sr, 4 Ca and 1 Mn. Through its 9 O, Ca shares faces with 1 Sr, 4 Ca and 4 Mn, edges with 4 Sr, and corners with 4 Sr, 4 Ca and 1 Mn. Through its 6 O, Mn shares faces with 4 Sr and 4 Ca, and corners with 1 Sr, 1 Ca and 4 Mn (Mn–O–Mn 178°).", "Occupations of the d shells' natural orbitals, out of 1 for each spin, with U = 1.7 eV on Mn: Mn, majority 0.99 × 3, 0.50, 0.43 and minority 0.34, 0.30, 0.16 × 3."]}, "run_times": {"relaxation_and_ground_state": ["r²SCAN+U single point, 19 runs: from 9 s (7 atoms, 100 k-points, spin-polarised) to 30 s (14 atoms, 128 k-points, spin-polarised, light settings) on 4 vCPUs (AMD EPYC), summing to 5.3 min.", "r²SCAN+U single point, 2 runs (14 atoms, spin-polarised): 13 s (216 k-points) and 16 s (144 k-points, light settings) on 16 vCPUs (AMD EPYC).", "r²SCAN+U search for the lowest filling of the orbitals (7 atoms, 32 k-points, spin-polarised, light settings): 7 s on 4 vCPUs (AMD EPYC).", "r²SCAN+U relaxation (7 atoms, 243 k-points, spin-polarised, 6 steps): 21 s on 4 vCPUs (AMD EPYC).", "r²SCAN+U relaxation (14 atoms, 75 k-points, spin-polarised, 5 steps): 14 s on 16 vCPUs (AMD EPYC).", "r²SCAN+U single point with band energies, 2 runs (14 atoms, 216 k-points, spin-polarised): 14 s (bands at 8 k-points) and 30 s (bands at 63 k-points) on 16 vCPUs (AMD EPYC).", "Together these used 46 vCPU-minutes."]}}